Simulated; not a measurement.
{"formula": "ZnTe", "space_group": "F-43m", "property": "relaxed structure and formation energy", "method": {"name": "r²SCAN+rVV10", "program": "dft", "known_error": "On compounds with a large volume per atom in our tests, it missed measured formation enthalpies by 0.06 eV per atom and volumes by 1.7% on average. Its competing phases and elements may have used one too. Put on one zero, their energies agreed within 0.13 meV per atom in nine of ten, but about one magnetic run in fifty ended in another state."}, "notes": ["A learned potential took the relaxation's first steps, and DFT finished it. No distortion of lower symmetry was looked for, except any that an order of spins or orbitals brings, so the crystal may be unstable against one.", "The values with spin–orbit coupling rest on a further run, with no atom moved. All the others leave it out.", "The hull is built from a list of measured and predicted phases of these elements, in the same method. Most of those were relaxed by a learned potential and then loosely by DFT, which in a few left the potential's cell as it was.", "The formation energy is relative to hcp Zn and trigonal Te.", "The gap in r²SCAN+rVV10 is typically 20 to 30% too narrow, by our tests.", "With spin–orbit coupling a gap in r²SCAN+rVV10 is usually too narrow, so it needn't be nearer the real one than the gap without."], "values": {"formation_energy_eV_per_atom": -0.534, "energy_above_hull_meV_per_atom": 0, "cohesive_energy_eV_per_atom": 2.63, "band_gap_eV": 1.84, "gap_is_direct": true, "least_direct_gap_eV": 1.84, "density_g_per_cm3": 5.7, "volume_Å3_per_atom": 28.12, "magnetic_order": "none", "formation_energy_with_spin_orbit_eV_per_atom": -0.525, "band_gap_with_spin_orbit_eV": 1.56, "least_direct_gap_with_spin_orbit_eV": 1.56, "dimensions_of_bonding": 3, "is_polar": false, "nearest_neighbours_Å": {"Zn–Te": 2.63}, "neighbours": {"Zn": "4 Te at 2.63 Å [ZnTe₄ tetrahedron]", "Te": "4 Zn at 2.63 Å"}, "lowest_mixture_of_other_formulas": [{"formula": "ZnTe2", "space_group": "Pa-3", "share_of_atoms": 0.75, "formation_energy_eV_per_atom": -0.228, "structure_is_by_analogy": true}, {"formula": "Zn", "share_of_atoms": 0.25}], "energy_above_that_mixture_meV_per_atom": -363}, "measured": ["Measured at an unlisted temperature: a = 6.089 Å (Juza et al., Zeitschrift für anorganische und allgemeine Chemie 285, 61, 1956; COD 1540181). The relaxed volume is 0.3% smaller.", "The calculation began from the structure of COD 1523214 (Baudour et al., Journal of Physics and Chemistry of Solids, 1989, doi:10.1016/0022-3697(89)90493-9).", "The measured enthalpy of formation is −0.618 eV per atom, at 298 K, taken here to be of the form with space group F-43m (quoted by Naydenov and Pritula, arXiv:2312.01095, 2023).", "The measured band gap is 2.39 eV, at 2 K, taken here to be of the form with space group F-43m (quoted by Camargo-Martínez and Baquero, arXiv:1206.3780, 2012).", "The measured binding energy of the exciton is 0.013 ± 0.011 eV, at room temperature, by photothermal and photoluminescence spectroscopy, on a melt-grown crystal (Strzałkowski et al., International Journal of Thermophysics, 2013).", "The measured electron mass is 0.13 mₑ (quoted by Karazhanov et al., arXiv:cond-mat/0608107, 2006).", "The measured hole mass is 0.6 mₑ, for the heavy hole (quoted by Karazhanov et al., arXiv:cond-mat/0608107, 2006).", "The measured positron lifetime in the perfect crystal is 266 ps (quoted by Zhang et al., arXiv:1510.06471, 2015).", "The measured bulk modulus is 51 GPa (quoted by Toher et al., arXiv:1611.05714, 2016).", "The measured isotropic shear modulus is 23.4 GPa (quoted by Toher et al., arXiv:1611.05714, 2016).", "The measured isotropic Poisson's ratio is 0.3 (quoted by Toher et al., arXiv:1611.05714, 2016).", "The measured hardness is 1 GPa, a Knoop hardness (quoted by Zhou et al., arXiv:0912.4942, 2009).", "The measured Debye temperature is 225 K, from low-temperature elastic constants, on a single crystal (Lee, Journal of Applied Physics, 1970).", "The measured pressure of the first change of structure is about 9.5 GPa, to the cinnabar type (quoted by Shoker et al., Scientific Reports, 2022).", "The measured melting point is 1568 K (quoted by Su and Sha, Current Topics in Crystal Growth Research, 1995).", "The measured heat capacity is 24.76 J/(K·mol of atoms), at 298.15 K, by adiabatic calorimetry (Gavrichev et al., The Journal of Chemical Thermodynamics, 2002).", "The measured standard entropy is 40.97 J/(K·mol of atoms), at 298.15 K, by adiabatic calorimetry (Gavrichev et al., The Journal of Chemical Thermodynamics, 2002).", "The measured linear thermal expansion is 8.33 × 10⁻⁶/K, at 300 K (quoted by Adachi, Properties of Semiconductor Alloys, 2009).", "The measured thermal conductivity of the lattice is 18 W/(m K), at 300 K (quoted by Toher et al., arXiv:1407.7789, 2014).", "The measured highest zone-centre phonon that isn't an LO mode is 177 cm⁻¹, at room temperature, by inelastic neutron scattering, on a composite of 16 twinned crystals (Vagelatos et al., The Journal of Chemical Physics, 1974).", "The measured static permittivity is 10.1, at 300 K (quoted by Li, Journal of Physical and Chemical Reference Data, 1984).", "The measured electronic permittivity is 7.28, at 300 K, from the refractive index (quoted by Li, Journal of Physical and Chemical Reference Data, 1984).", "The measured refractive index is 2.719, for light of 2,000 nm, at 293 K, by a fit to measured indices (assessed by Li, Journal of Physical and Chemical Reference Data, 1984).", "The measured electron affinity is 3.53 eV, at room temperature (quoted by Devi et al., Beilstein Journal of Nanotechnology, 2025).", "The measured elastic constants are C₁₁ = 73.7 GPa, C₁₂ = 42.3 GPa and C₄₄ = 32.1 GPa (quoted by Artioli et al., arXiv:1306.2858, 2013).", "A measured enthalpy of formation is usually for about 298 K, and from the elements in their standard states. It includes zero-point motion and the heat that the compound and its elements take up from 0 K, which a calculated formation energy leaves out.", "A measured gap includes the effects of vibrations and of spin–orbit coupling, which usually narrow it, and an optical one is lower again by the exciton's binding. Where the gap is indirect, a value that isn't said to be direct or indirect may be the lowest direct gap.", "Measured: band gap 2.3 eV (300 K).", "Measured: band gap 2.3 eV (bulk).", "Measured: band gap 2.25 eV (cubic, 300 K).", "Measured: band gap 2.2 eV (sphalerite).", "Measured: band gap 2.39 eV (2 K).", "Measured: band gap 2.26 eV.", "Measured: cohesive energy 2.31 eV per atom (Born-Haber cycle).", "Measured: cohesive energy 109 kcal/mol, or 2.36 eV per atom.", "Measured: cohesive energy 2.25 eV per atom (298 K).", "Measured: density 5.641 g/cm³ (sphalerite type, 298 K, X-ray diffraction).", "Measured: density 5.6 g/cm³ (zincblende, 300 K).", "Measured: formation enthalpy -120.5 kJ/mol (zincblende, 298 K).", "Measured: formation enthalpy -119.2 kJ/mol (experimental value from handbooks).", "Measured: formation enthalpy -119.2 kJ/mol (zincblende, 298 K).", "Measured: volume 28.22 Å³/atom (diffraction)."], "structure": {"cell": {"a": 6.082}, "sites": [["Zn", "4a", 0, 0, 0], ["Te", "4c", 0.25, 0.25, 0.25]], "relaxed_in": "r²SCAN+rVV10", "before_relaxation": {"source": "a measured one from the Crystallography Open Database", "space_group": "F-43m", "cell": {"a": 6.079}, "sites": [["Zn", "4a", 0, 0, 0], ["Te", "4c", 0.25, 0.25, 0.25]]}}, "notes_on_the_results": {"notes": ["Through its 4 Te, Zn shares corners with 12 Zn (Zn–Te–Zn 109°).", "Another structure of this formula, in space group P6_3mc, lies 1 meV per atom above the crystal, which counts as a tie, and has nearly the same volume.", "The relaxed crystal is itself among the listed phases, one from the Materials Project, and the Materials Project or the COD lists a sample in its space group.", "No moments survive from a start with parallel spins.", "The band gap is direct, at Γ."]}, "run_times": {"relaxation_and_ground_state": ["r²SCAN+rVV10 single point, 3 runs (2 atoms): from 4 s (6×6×6 k-mesh, spin-polarised) to 5 s (9×9×9 k-mesh) on 4 vCPUs (AMD EPYC), summing to 13 s.", "r²SCAN+rVV10 relaxation (2 atoms, 6×6×6 k-mesh, 4 steps): 5 s on 4 vCPUs (AMD EPYC).", "r²SCAN+rVV10 single point with band energies, 2 runs (2 atoms, 6×6×6 k-mesh): 4 s (bands at 9 k-points) and 5 s (bands at 45 k-points) on 4 vCPUs (AMD EPYC).", "r²SCAN+rVV10+SOC single point with band energies, 2 runs (2 atoms, 5×5×5 k-mesh): 5 s (bands at 8 k-points) and 5 s (with a search for the band edges over many further k-points) on 4 vCPUs (AMD EPYC).", "Together these used 2.5 vCPU-minutes."]}}